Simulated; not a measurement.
{"formula": "MnCoSi", "space_group": "Pnma", "property": "core-level shift in X-ray photoemission", "of": {"line": "Mn 2p", "reference": "ferromagnetic MnP, in space group 62"}, "method": {"name": "r²SCAN without spin–orbit coupling, with a core electron lifted to the Fermi level on one atom in a supercell of 48 atoms, and the valence electrons relaxed (ΔSCF). Our own script subtracts the reference crystal's result", "program": "VASP 6.6.1", "known_error": "Our only tests on magnets were ten lines of Fe, Co, Ni, NiO, Co₃Sn₂S₂, CuBi₂O₄ and VN (to which r²SCAN gives moments), of which divalent Cu's lay 1.5 eV below the measured one, and the others from 0.7 below to 0.4 above, while in ionic oxides without moments most lines were about 1 eV too high."}, "notes": ["A positive shift is a higher binding energy than the reference's. The initial-state part is from the level's depth in the ground state, and the screening part is positive where the hole is screened less well than in the reference. Satellites, vibrations and surfaces are left out.", "The level's depth is from the crystal's own cell, and the screening part from two runs of the supercell with the same settings, with the hole and without. There the hole's atom is a species of its own, and the others may have softer PAW files.", "The reference was calculated at its measured structure.", "The remaining notes are on the crystal's structure and ground state.", "r²SCAN can give a metal moments that are too large, or that the real one lacks, and can choose the wrong order.", "r²SCAN's large moments on Mn made several metals' volumes over 5% too large in our tests."], "values": {"binding_energy_from_the_fermi_level_eV": 638.84, "binding_energy_shift_eV": 0.14, "initial_state_part_eV": -0.28, "screening_part_eV": 0.43, "counted_from": "the Fermi level", "reference_counted_from": "the Fermi level"}, "structure": {"cell": {"a": 5.764, "b": 3.705, "c": 6.743}, "sites": [["Mn", "4c", 0.0165, 0.25, 0.1872], ["Co", "4c", 0.1615, 0.25, 0.558], ["Si", "4c", 0.2757, 0.25, 0.8783]], "relaxed_in": "r²SCAN", "starting_structure": "a measured one from the Crystallography Open Database"}, "ground_state": {"method": "r²SCAN", "program": "our DFT code", "energy_above_hull_meV_per_atom": 0, "magnetic_order": "ferromagnetic"}, "notes_on_the_results": {"notes": ["The spins were started in the crystal's ferromagnetic order. The calculated moment on Mn, if it is real, would split the line into a multiplet. That is left out, since the level is averaged over both spins, so a spectrum's tallest peak may lie elsewhere. The hole changes its atom's valence moment from 3.4 to 2.6 μB. A real line then has satellites, and this is the energy of its best screened part.", "In the reference, the hole changes its atom's moment from 1.9 to 0.3 μB, which is part of the screening there."]}, "run_times": {"this_property": ["VASP, r²SCAN ground state with its core levels, 2 runs (spin-polarised): 4.5 min (8 atoms, 896 k-points) and 8.6 min (12 atoms, 600 k-points) on 16 vCPUs.", "VASP, r²SCAN ΔSCF core-level binding energy from a ground state and a core-hole run, 2 runs (spin-polarised): 36 min (48 atoms, 45 k-points) and 39 min (32 atoms, 4×4×4 k-mesh) on 16 vCPUs.", "Together these used 23 vCPU-hours.", "Its runs, timed or not, include those on its reference."]}}